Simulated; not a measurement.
{"material": "amorphous Mg₂Y₂O₅ on monolayer WSe₂", "family": "amorphous insulators on monolayer channels", "design": {"channel": "WSe2", "host": "Mg", "guest": "Y", "share": 0.5, "nitrogen": 0}, "what": "one periodic stack of amorphous Mg₂Y₂O₅ and monolayer WSe₂, with two interfaces", "formula": "Mg30W12Y30H8O79Se24", "method": "A stack is periodic, with one perfect trigonal prismatic sheet of 12 formula units between the two faces of a film of the insulator. The film was melted and quenched alone by the learned potential PET-MAD, with every mass set to 25 u, and four hydrogens on each face, which extra anions balance (two H₂O in an oxide). Restraints kept it within 21 Å, the anions apart, and each hydrogen on an anion near its face. That potential, with D3's dispersion, laid the sheet on the film and set the stack's height. Then r²SCAN+rVV10 relaxed its atoms for up to about eight steps at Γ, and r²SCAN at one other k-point lined up the sheet and the film's middle by the potentials at their atoms. The insulator's edges are medians over 6 cells of the glass alone, which PET-MAD quenched and r²SCAN relaxed. They are from PBE0 with 1/ε∞ of exact exchange, in one snapshot of PET-MAD's zero-point and 300 K vibrations. The sheet is cut from the 2H crystal, as r²SCAN+rVV10 relaxes that. Its edges are the free sheet's in HSE06, each moved as spin–orbit coupling moves r²SCAN's. The code is our DFT code, but for the crystal, the spin–orbit shifts and the glass's ε∞, which are VASP's.", "check_against_measurements": {"summary": "This method failed its check, against 20 barriers for holes by photoemission on MoS₂ and WS₂ of one or more layers. A change of insulator was 1.31 eV off (root mean square), where 0.5 was allowed and predicting no change gives 1.28. The values were 1.0 eV off, and the worst, one each of TiO₂ and ZnO, 2.5 eV. Three changes of channel on silica were 0.95 eV off, against 0.57. Six conduction edges by internal photoemission were from 0.4 eV too low to 1.4 eV too high. These figures are from before hydrogen was tethered to the anions in the melt. The channel's gap, which the barrier for electrons subtracts, is unchecked, as are the density, the permittivity and the bonds.", "properties": {}}, "caveats": ["The barriers rest on the dipoles of the film's faces, which the potential and the assumed amount of hydrogen set, and the standard errors leave that out. The potential feels no long-range field, and nothing keeps a film unpolarised. So a stack's barriers are for the film's middle, between faces whose own can differ by 2 eV. An insulator that is grown on a sheet may meet it quite differently, and its screening of the sheet's gap isn't included.", "A stack has a gap if r²SCAN gives it over 0.3 eV at its one k-point. The others are averaged in, and the mean is unsound if they are the majority.", "By our own rule, a cell is partly crystallised if its cations' strongest Bragg peak is over half a perfect crystal's. Glassy ones have 0.15 to 0.4 of it, and some lie between.", "The hybrid's gaps of these glasses can miss those of real films by about 2 eV either way. Silica's is 9.9 eV against a measured 8.9 (Afanas'ev and Stesmans, 2000).", "The quick quench leaves defects in some films, such as molecules of water, or silicon with under four anions."], "this_stack": {"electron_barrier_ev": 1.976, "hole_barrier_ev": 1.924, "r2scan_gap_at_one_k_point_ev": 1.709}, "mean_of_all_stacks": {"electron_barrier_ev": 2.53, "hole_barrier_ev": 1.376, "percent_with_a_gap": 100.0}, "partly_crystallised": false, "strongest_bragg_peak_of_the_cations": 0.273, "closest_pair_across_without_hydrogen": {"atoms": "Se–O", "angstrom": 2.7}, "hydrogens_on_no_anion": 0, "oxygens_with_two_or_more_hydrogens": 1, "quench_ps": 15.0, "structure_from_learned_potential": {"lattice_angstrom": [[11.424, 0.0, 0.0], [-5.712, 9.894, 0.0], [0.0, 0.0, 25.587]], "sites_fractional": [["W", 0.1682, 0.6716, 0.0662], ["Se", 0.8355, 0.3346, 0.0012], ["Se", 0.835, 0.3369, 0.1312], ["W", 0.3351, 0.0034, 0.0661], ["Se", 0.0014, 0.6694, 0.0006], ["Se", 0.9986, 0.6695, 0.1294], ["W", 0.1683, 0.168, 0.0672], ["Se", 0.8331, 0.8351, 0.0014], ["Se", 0.834, 0.8343, 0.1313], ["W", 0.3369, 0.5028, 0.0666], ["Se", 0.0007, 0.1661, 0.0028], ["Se", 0.0006, 0.1681, 0.132], ["W", 0.5014, 0.8358, 0.0665], ["Se", 0.1695, 0.5046, 0.0031], ["Se", 0.1686, 0.5027, 0.1302], ["W", 0.5018, 0.3355, 0.0662], ["Se", 0.169, 0.0037, 0.0011], ["Se", 0.1672, 0.0005, 0.1313], ["W", 0.6668, 0.6679, 0.066], ["Se", 0.334, 0.3349, 0.0016], ["Se", 0.3358, 0.3358, 0.1316], ["W", 0.8332, 0.0011, 0.0671], ["Se", 0.5011, 0.6691, 0.0012], ["Se", 0.5017, 0.6695, 0.1315], ["W", 0.668, 0.1695, 0.0663], ["Se", 0.3354, 0.8366, 0.0011], ["Se", 0.3352, 0.8371, 0.131], ["W", 0.8334, 0.5016, 0.0653], ["Se", 0.502, 0.1697, 0.0007], ["Se", 0.5015, 0.1695, 0.1314], ["W", 0.001, 0.8366, 0.0655], ["Se", 0.6667, 0.5013, 0.0002], ["Se", 0.6685, 0.5021, 0.1309], ["W", 0.0004, 0.3344, 0.0668], ["Se", 0.6679, 0.0022, 0.0017], ["Se", 0.6675, 0.0029, 0.1317], ["O", 0.0639, 0.341, 0.7932], ["Mg", 0.3245, 0.9161, 0.3623], ["Mg", 0.7218, 0.706, 0.2807], ["O", 0.7335, 0.3226, 0.6476], ["O", 0.7662, 0.7491, 0.6825], ["O", 0.3119, 0.3714, 0.4842], ["O", 0.7449, 0.3154, 0.7595], ["Y", 0.3706, 0.3898, 0.2574], ["Mg", 0.1533, 0.5122, 0.2603], ["Mg", 0.7247, 0.1423, 0.632], ["Y", 0.0528, 0.6905, 0.4317], ["O", 0.869, 0.1103, 0.578], ["Y", 0.4123, 0.0443, 0.4794], ["O", 0.5302, 0.9325, 0.4717], ["O", 0.8227, 0.3607, 0.8751], ["O", 0.9659, 0.2149, 0.4751], ["Y", 0.6191, 0.3652, 0.5873], ["Mg", 0.6981, 0.9235, 0.8284], ["Y", 0.6739, 0.3633, 0.832], ["O", 0.0393, 0.4096, 0.5624], ["O", 0.1761, 0.3918, 0.6903], ["O", 0.653, 0.7654, 0.5768], ["O", 0.9576, 0.8103, 0.3983], ["O", 0.7434, 0.3555, 0.3171], ["Mg", 0.5045, 0.5276, 0.3583], ["Mg", 0.4139, 0.0158, 0.625], ["O", 0.8994, 0.7073, 0.2838], ["O", 0.3212, 0.0263, 0.559], ["Mg", 0.1161, 0.2522, 0.3184], ["Y", 0.6731, 0.423, 0.4536], ["O", 0.768, 0.9718, 0.3879], ["Y", 0.9164, 0.4411, 0.7096], ["O", 0.5102, 0.6954, 0.3919], ["O", 0.7148, 0.8712, 0.279], ["Y", 0.5141, 0.7865, 0.3136], ["O", 0.4128, 0.237, 0.2788], ["Y", 0.1158, 0.8715, 0.5427], ["Mg", 0.9434, 0.1223, 0.4082], ["O", 0.9036, 0.2508, 0.6888], ["Y", 0.5318, 0.2127, 0.3344], ["Mg", 0.9379, 0.6859, 0.8039], ["O", 0.7025, 0.639, 0.3548], ["O", 0.827, 0.9716, 0.8851], ["O", 0.8531, 0.5225, 0.4062], ["O", 0.0409, 0.5328, 0.3205], ["O", 0.2994, 0.7252, 0.7412], ["O", 0.3766, 0.0943, 0.3995], ["Mg", 0.4134, 0.7451, 0.4417], ["O", 0.9466, 0.221, 0.3471], ["Mg", 0.8585, 0.8995, 0.7388], ["O", 0.9789, 0.0507, 0.6852], ["O", 0.5229, 0.0548, 0.7083], ["O", 0.6987, 0.984, 0.6743], ["Y", 0.7368, 0.1142, 0.7467], ["Y", 0.3623, 0.382, 0.6665], ["O", 0.169, 0.3541, 0.2524], ["O", 0.6567, 0.8056, 0.7691], ["Y", 0.7745, 0.1973, 0.5107], ["Mg", 0.0442, 0.2111, 0.7333], ["Mg", 0.1535, 0.786, 0.7278], ["O", 0.9995, 0.8418, 0.7551], ["O", 0.0887, 0.348, 0.8995], ["Mg", 0.8026, 0.5512, 0.3352], ["O", 0.5178, 0.985, 0.3426], ["O", 0.1412, 0.0887, 0.5052], ["O", 0.4241, 0.2061, 0.637], ["O", 0.0373, 0.5952, 0.7739], ["O", 0.8824, 0.061, 0.7837], ["Mg", 0.1553, 0.0053, 0.7846], ["O", 0.0127, 0.623, 0.6586], ["Y", 0.0209, 0.466, 0.8512], ["O", 0.7716, 0.3784, 0.5279], ["Y", 0.0106, 0.1601, 0.8536], ["O", 0.3113, 0.6518, 0.2966], ["Y", 0.2625, 0.5194, 0.7595], ["Mg", 0.2293, 0.7476, 0.817], ["O", 0.5946, 0.0092, 0.8101], ["O", 0.38, 0.6445, 0.5079], ["Y", 0.1595, 0.4372, 0.4913], ["O", 0.2573, 0.9141, 0.7898], ["O", 0.7445, 0.5656, 0.8042], ["O", 0.8769, 0.893, 0.49], ["O", 0.4642, 0.6122, 0.6854], ["O", 0.1898, 0.8977, 0.4637], ["O", 0.4063, 0.4554, 0.7777], ["O", 0.2268, 0.898, 0.6646], ["O", 0.1167, 0.633, 0.2183], ["Mg", 0.3333, 0.2674, 0.7948], ["O", 0.0963, 0.0965, 0.3871], ["Y", 0.5588, 0.2622, 0.7075], ["Y", 0.9499, 0.5455, 0.5679], ["O", 0.0599, 0.6937, 0.8646], ["O", 0.7699, 0.1763, 0.2631], ["Mg", 0.0612, 0.9623, 0.4449], ["O", 0.2999, 0.3779, 0.3497], ["Mg", 0.2141, 0.7358, 0.631], ["Mg", 0.0646, 0.6914, 0.28], ["Y", 0.7403, 0.7735, 0.418], ["Mg", 0.7926, 0.7145, 0.5313], ["O", 0.2733, 0.7544, 0.4034], ["O", 0.1566, 0.7096, 0.5609], ["Mg", 0.2094, 0.5922, 0.3614], ["Y", 0.3098, 0.2518, 0.4116], ["O", 0.2384, 0.1784, 0.7289], ["O", 0.9864, 0.8812, 0.6068], ["O", 0.1783, 0.864, 0.3145], ["Y", 0.1616, 0.0468, 0.6596], ["Y", 0.8983, 0.3696, 0.3739], ["Y", 0.6133, 0.6034, 0.7495], ["Mg", 0.615, 0.6168, 0.6302], ["O", 0.7711, 0.588, 0.5954], ["Y", 0.5127, 0.8364, 0.5537], ["O", 0.942, 0.6765, 0.5068], ["O", 0.2635, 0.6098, 0.8436], ["Y", 0.8204, 0.9264, 0.626], ["O", 0.4112, 0.8289, 0.6254], ["Y", 0.0272, 0.9111, 0.3242], ["O", 0.5252, 0.5837, 0.28], ["O", 0.1748, 0.1387, 0.8347], ["O", 0.0895, 0.4985, 0.4266], ["O", 0.0091, 0.0731, 0.2789], ["Mg", 0.4738, 0.5387, 0.5148], ["Mg", 0.4482, 0.0324, 0.7839], ["Y", 0.0398, 0.2804, 0.6229], ["Mg", 0.8997, 0.7117, 0.6504], ["Mg", 0.9675, 0.0739, 0.5192], ["Y", 0.498, 0.8179, 0.7011], ["O", 0.4785, 0.2218, 0.7929], ["Mg", 0.6336, 0.0244, 0.4045], ["O", 0.5832, 0.4581, 0.6848], ["O", 0.7056, 0.2134, 0.4313], ["O", 0.6019, 0.0766, 0.5714], ["Mg", 0.8236, 0.0535, 0.3045], ["Y", 0.3176, 0.2294, 0.5475], ["O", 0.6491, 0.597, 0.481], ["O", 0.1936, 0.2278, 0.6126], ["O", 0.4999, 0.2645, 0.5049], ["O", 0.5266, 0.3716, 0.3894], ["O", 0.4701, 0.4526, 0.5855], ["H", 0.1974, 0.703, 0.2022], ["H", 0.0234, 0.0962, 0.2424], ["H", 0.7653, 0.2559, 0.2798], ["H", 0.7161, 0.1507, 0.2318], ["H", 0.8118, 0.9349, 0.9199], ["H", 0.0625, 0.7272, 0.8994], ["H", 0.3039, 0.5934, 0.8734], ["H", 0.0799, 0.3458, 0.9369]]}, "structure_after_r2scan": {"lattice_angstrom": [[11.424, 0.0, 0.0], [-5.712, 9.894, 0.0], [0.0, 0.0, 25.587]], "sites_fractional": [["W", 0.1897, 0.6824, 0.0687], ["Se", 0.8564, 0.3478, 0.0039], ["Se", 0.8585, 0.3504, 0.1346], ["W", 0.3574, 0.0161, 0.0693], ["Se", 0.0232, 0.6823, 0.0031], ["Se", 0.022, 0.6835, 0.1328], ["W", 0.1901, 0.1807, 0.0698], ["Se", 0.8552, 0.8479, 0.0042], ["Se", 0.857, 0.8475, 0.1349], ["W", 0.3583, 0.5159, 0.0686], ["Se", 0.0227, 0.1779, 0.0051], ["Se", 0.0229, 0.1814, 0.1351], ["W", 0.5238, 0.8486, 0.0692], ["Se", 0.1917, 0.5167, 0.0039], ["Se", 0.1918, 0.5156, 0.1331], ["W", 0.5246, 0.3482, 0.0693], ["Se", 0.1917, 0.0166, 0.0035], ["Se", 0.1896, 0.0138, 0.1349], ["W", 0.6896, 0.681, 0.0693], ["Se", 0.3568, 0.3474, 0.0041], ["Se", 0.3578, 0.3492, 0.1341], ["W", 0.8553, 0.0139, 0.07], ["Se", 0.5245, 0.6828, 0.0035], ["Se", 0.5237, 0.6819, 0.1347], ["W", 0.6907, 0.1821, 0.0695], ["Se", 0.3575, 0.8496, 0.0038], ["Se", 0.3565, 0.8485, 0.1341], ["W", 0.8566, 0.5154, 0.0685], ["Se", 0.5247, 0.182, 0.0039], ["Se", 0.5241, 0.1819, 0.135], ["W", 0.0234, 0.8498, 0.0682], ["Se", 0.6894, 0.5145, 0.0035], ["Se", 0.6911, 0.515, 0.1347], ["W", 0.024, 0.3481, 0.0692], ["Se", 0.6901, 0.0155, 0.0042], ["Se", 0.6893, 0.0147, 0.1351], ["O", 0.0572, 0.338, 0.7952], ["Mg", 0.3204, 0.9137, 0.3575], ["Mg", 0.7162, 0.7025, 0.2777], ["O", 0.7138, 0.3055, 0.6493], ["O", 0.7667, 0.7482, 0.6825], ["O", 0.3056, 0.3688, 0.4825], ["O", 0.7299, 0.3108, 0.7606], ["Y", 0.3666, 0.3837, 0.2593], ["Mg", 0.1471, 0.5017, 0.263], ["Mg", 0.7216, 0.1391, 0.6298], ["Y", 0.0453, 0.6901, 0.4292], ["O", 0.8636, 0.1109, 0.579], ["Y", 0.3958, 0.0301, 0.4753], ["O", 0.5351, 0.9367, 0.4711], ["O", 0.8141, 0.3754, 0.8784], ["O", 0.9496, 0.2102, 0.4737], ["Y", 0.6142, 0.3589, 0.5891], ["Mg", 0.6974, 0.921, 0.8284], ["Y", 0.6685, 0.3722, 0.8313], ["O", 0.05, 0.4166, 0.5651], ["O", 0.1741, 0.3771, 0.694], ["O", 0.6522, 0.7655, 0.5774], ["O", 0.9499, 0.8102, 0.3954], ["O", 0.7424, 0.3531, 0.3154], ["Mg", 0.5013, 0.5252, 0.3573], ["Mg", 0.4076, 0.0096, 0.6174], ["O", 0.892, 0.7007, 0.28], ["O", 0.307, 0.017, 0.5554], ["Mg", 0.1112, 0.2432, 0.319], ["Y", 0.6677, 0.4182, 0.4531], ["O", 0.7635, 0.968, 0.3846], ["Y", 0.8902, 0.4373, 0.7067], ["O", 0.5057, 0.6932, 0.3907], ["O", 0.7108, 0.8691, 0.2749], ["Y", 0.5118, 0.7825, 0.3115], ["O", 0.42, 0.2357, 0.2747], ["Y", 0.0993, 0.8688, 0.5388], ["Mg", 0.9366, 0.1211, 0.4062], ["O", 0.8982, 0.255, 0.69], ["Y", 0.5315, 0.2105, 0.3333], ["Mg", 0.9389, 0.6908, 0.8018], ["O", 0.6984, 0.6393, 0.3521], ["O", 0.8293, 0.9646, 0.8841], ["O", 0.8461, 0.5201, 0.4047], ["O", 0.0382, 0.5323, 0.3213], ["O", 0.2991, 0.7204, 0.746], ["O", 0.3703, 0.089, 0.3957], ["Mg", 0.4135, 0.7462, 0.441], ["O", 0.9424, 0.2204, 0.345], ["Mg", 0.8606, 0.9025, 0.7396], ["O", 0.9827, 0.0561, 0.6867], ["O", 0.5118, 0.0426, 0.7175], ["O", 0.6927, 0.9835, 0.6739], ["Y", 0.7227, 0.1116, 0.7476], ["Y", 0.3604, 0.3811, 0.6644], ["O", 0.1631, 0.3445, 0.251], ["O", 0.6515, 0.8074, 0.7672], ["Y", 0.7487, 0.1773, 0.5066], ["Mg", 0.0223, 0.2121, 0.7344], ["Mg", 0.1632, 0.7879, 0.7302], ["O", 0.0062, 0.8504, 0.755], ["O", 0.0573, 0.3415, 0.9026], ["Mg", 0.794, 0.5458, 0.3334], ["O", 0.5141, 0.9814, 0.3388], ["O", 0.1327, 0.0893, 0.5029], ["O", 0.4204, 0.1972, 0.6315], ["O", 0.0274, 0.5919, 0.7706], ["O", 0.8756, 0.0621, 0.7838], ["Mg", 0.1657, 0.0083, 0.7847], ["O", 0.0018, 0.6123, 0.6529], ["Y", 0.0052, 0.4627, 0.848], ["O", 0.7619, 0.3651, 0.5278], ["Y", 0.0056, 0.1608, 0.8534], ["O", 0.3073, 0.6451, 0.2974], ["Y", 0.256, 0.5128, 0.7613], ["Mg", 0.2299, 0.7438, 0.8211], ["O", 0.6011, 0.0156, 0.8174], ["O", 0.3778, 0.6436, 0.5068], ["Y", 0.1552, 0.4356, 0.4914], ["O", 0.2587, 0.9104, 0.795], ["O", 0.7453, 0.5738, 0.8011], ["O", 0.8712, 0.89, 0.4894], ["O", 0.4616, 0.6095, 0.6838], ["O", 0.176, 0.8966, 0.4602], ["O", 0.4067, 0.4591, 0.7802], ["O", 0.2219, 0.8915, 0.6647], ["O", 0.124, 0.6302, 0.2189], ["Mg", 0.3357, 0.2717, 0.7952], ["O", 0.0926, 0.0992, 0.3845], ["Y", 0.5239, 0.2394, 0.7099], ["Y", 0.9454, 0.5411, 0.5643], ["O", 0.0547, 0.6908, 0.8635], ["O", 0.7654, 0.1746, 0.2607], ["Mg", 0.0526, 0.964, 0.4416], ["O", 0.2998, 0.3702, 0.347], ["Mg", 0.2027, 0.7318, 0.6271], ["Mg", 0.0564, 0.6842, 0.2783], ["Y", 0.7349, 0.7698, 0.4164], ["Mg", 0.7814, 0.7081, 0.5299], ["O", 0.2746, 0.7612, 0.4038], ["O", 0.1487, 0.7113, 0.5565], ["Mg", 0.2069, 0.5967, 0.3624], ["Y", 0.3093, 0.2485, 0.4111], ["O", 0.2821, 0.1791, 0.7251], ["O", 0.984, 0.8827, 0.6071], ["O", 0.169, 0.8575, 0.3123], ["Y", 0.1615, 0.0445, 0.6591], ["Y", 0.8944, 0.3678, 0.3742], ["Y", 0.6102, 0.6049, 0.7477], ["Mg", 0.6133, 0.614, 0.6291], ["O", 0.7665, 0.5839, 0.5943], ["Y", 0.5071, 0.8297, 0.5539], ["O", 0.9297, 0.6697, 0.5039], ["O", 0.2512, 0.5977, 0.8467], ["Y", 0.818, 0.9264, 0.627], ["O", 0.4011, 0.8202, 0.6245], ["Y", 0.0178, 0.9051, 0.3206], ["O", 0.5205, 0.581, 0.2777], ["O", 0.1696, 0.1441, 0.8296], ["O", 0.0873, 0.5003, 0.4267], ["O", 0.0041, 0.069, 0.2764], ["Mg", 0.4666, 0.5327, 0.5129], ["Mg", 0.4499, 0.0321, 0.7943], ["Y", 0.0384, 0.2798, 0.6243], ["Mg", 0.8984, 0.7109, 0.6479], ["Mg", 0.9589, 0.0738, 0.5181], ["Y", 0.4907, 0.8155, 0.7007], ["O", 0.4721, 0.2172, 0.8011], ["Mg", 0.6295, 0.0221, 0.4005], ["O", 0.5778, 0.4492, 0.6853], ["O", 0.6984, 0.2112, 0.4265], ["O", 0.5888, 0.0656, 0.5718], ["Mg", 0.8196, 0.0516, 0.3015], ["Y", 0.3123, 0.2233, 0.5455], ["O", 0.6406, 0.5923, 0.4788], ["O", 0.1906, 0.225, 0.6116], ["O", 0.4867, 0.2508, 0.4988], ["O", 0.5261, 0.3699, 0.3872], ["O", 0.4675, 0.4486, 0.5836], ["H", 0.2165, 0.7002, 0.2139], ["H", 0.0253, 0.1061, 0.2415], ["H", 0.7619, 0.2546, 0.2784], ["H", 0.6971, 0.1395, 0.2339], ["H", 0.8159, 0.9243, 0.9181], ["H", 0.0536, 0.7208, 0.8986], ["H", 0.2779, 0.5688, 0.8774], ["H", 0.0161, 0.3319, 0.9363]]}, "definitions": "The barrier for holes is the channel's valence edge less the insulator's, and that for electrons is the insulator's conduction edge less the channel's. By our own rule, the glass's valence edge passes over one filled level for every 20 anions, which in oxides usually puts it 0.2 to 0.7 eV under the highest, and with nitrogen can put it further. Its conduction edge passes over up to as many empty levels that are spread over fewer than ten atoms.", "run_times": ["r²SCAN and HSE06 on the channel in our DFT code, 2 runs (3 to 12 atoms): 24 to 45 s each on 16 vCPUs (AMD EPYC, Intel Xeon).", "melt, quench and vibrations of the glass with PET-MAD, 6 runs (108 atoms): 1,428 to 1,977 s each on 4 vCPUs (AMD EPYC).", "r²SCAN relaxation of the glass in our DFT code, 6 runs (108 atoms): 84 to 479 s each on 16 vCPUs (AMD EPYC, Intel Xeon).", "levels of the glass in our DFT code, once with HSE06 and twice with dielectric-dependent PBE0, 6 runs (108 atoms): 195 to 563 s each on 16 vCPUs (AMD EPYC, Intel Xeon).", "melt and quench of the film with PET-MAD, 16 runs (147 atoms): 1,345 to 2,905 s each on 4 vCPUs (AMD EPYC, Intel Xeon).", "relaxation of the sheet on the film with PET-MAD and D3, 16 runs (183 atoms): 555 to 850 s each on 4 vCPUs (AMD EPYC).", "r²SCAN+rVV10 relaxation of the stack in our DFT code, 16 runs (183 atoms): 96 to 164 s each on 16 vCPUs (AMD EPYC, Intel Xeon)."]}